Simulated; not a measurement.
{"formula": "Tl3Sc2InTe6", "space_group": "C2/m", "property": "plasma frequency and Fermi velocity", "method": {"name": "r²SCAN+rVV10", "program": "The DFT code and BoltzTraP2 26.3.1", "known_error": "In our tests on 28 metals, its plasma frequencies missed the measured ones by 13% in the median and were mostly too high, most of all in the magnets Fe and FeSn, at 1.7 and 2.6 times the measured."}, "notes": ["BoltzTraP2 interpolated the bands from 160 irreducible k-points. The sums over the Fermi surface are at 300 K, without spin–orbit coupling. The plasma frequency is Drude's, unscreened. All electrons are taken to have one mean free path λ, which isn't calculated. Correlations that make electrons heavier are left out."], "caution": "Some of these results are doubtful; see the notes after them.", "values": {"plasma_frequency_eV": 1.26, "rms_fermi_velocity_1e5_m_per_s": 3.29, "resistivity_times_mean_free_path_1e-16_ohm_m2": 123, "lowest_plasma_frequency_eV": 1.16, "highest_plasma_frequency_eV": 1.33, "resistivity_times_mean_free_path_along_best_axis_1e-16_ohm_m2": 107, "resistivity_times_mean_free_path_along_worst_axis_1e-16_ohm_m2": 146}, "structure": {"cell": {"a": 7.408, "b": 12.828, "c": 8.354, "beta": 107.15}, "sites": [["Tl", "2a", 0, 0, 0], ["Tl", "4g", 0, 0.3337, 0], ["Sc", "4h", 0, 0.1669, 0.5], ["In", "2d", 0, 0.5, 0.5], ["Te", "4i", 0.2309, 0, 0.7058], ["Te", "8j", 0.2374, 0.3313, 0.7061]], "relaxed_in": "r²SCAN+rVV10", "starting_structure": "a calculated one from the Alexandria database"}, "ground_state": {"method": "r²SCAN+rVV10", "program": "dft", "energy_above_hull_meV_per_atom": 44, "magnetic_order": "none"}, "notes_on_the_results": {"notes": ["The plasma frequency is 1.33 eV at 7° from c, 1.28 along b and 1.16 at 7° from the normal to the bc plane, with a root mean square of 1.26. On their own k-mesh, these sums have 0.18 states per eV and atom at the Fermi level.", "The resistivity times λ is 107 × 10⁻¹⁶ Ω m² along b, 122 at 3° from [10−1] and 146 at 11° from [101], with a harmonic mean of 123.", "In this method it has few carriers, whose number rests on a slight overlap of the bands, so these figures are only rough."]}, "run_times": {"this_property": ["r²SCAN+rVV10 single point with band energies, 3 runs (12 atoms, 135 k-points): from 13 s (bands at 63 k-points) to 59 s (bands at 160 k-points) on 16 vCPUs, summing to 2.1 min.", "BoltzTraP2, band interpolation and Boltzmann transport, 2 runs (12 atoms, 2 bands): 2 s (63 irreducible k-points) and 2 s (160 irreducible k-points) on 4 vCPUs (AMD EPYC).", "Together these used 33 vCPU-minutes."]}}